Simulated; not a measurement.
{"material": "amorphous Si₀.₇Al₀.₃O₀.₇₄N₀.₇₄ on SiGe₃", "family": "amorphous insulators on silicon, germanium and other cubic channels", "design": {"channel": "SiGe3", "host": "Si", "guest": "Al", "share": 0.3, "nitrogen": 0.5}, "what": "one cell of amorphous Si₀.₇Al₀.₃O₀.₇₄N₀.₇₄", "formula": "Al15N37O37Si35", "method": "Quenched from the melt with the learned potential PET-MAD, which also gave the vibrations, and relaxed with its cell in r²SCAN (our DFT code). The gap with vibrations is from one snapshot, so its difference from the gap at rest is noisy. A gap is at Γ. It passes over one filled level for every 20 anions, and up to as many empty ones that are spread over fewer than ten atoms. The optical permittivity is from r²SCAN in VASP.", "check_against_measurements": {"summary": "This method failed its check, against internal photoemission from one group on 12 channels and photoemission from seven groups on silicon. Between channels, a change in the insulator's conduction edge over the channel's valence edge was 0.68 eV off (root mean square), where 0.5 was allowed and predicting no change gives 0.70. A change of insulator was 0.69 eV off for electrons, against 0.64, and 0.87 for holes, against 0.92. Without silica, both were about twice as far off as predicting no change. Against internal photoemission, the conduction edges of insulators other than silica lay 0.5 eV too low on silicon, on average, and 0.5 eV too high on germanium. Barriers for holes were 0.7 eV too high on average, and Al₂O₃'s and HfO₂'s on silicon 0.9 to 2.3 eV too high. Nine of the alloy channels weren't compared, SiGe among them. The channel's gap, which the barrier for electrons subtracts, is unchecked, as are the density, the permittivity and the bonds.", "properties": {}}, "caveats": ["By our own rule, a cell is partly crystallised if its cations' strongest Bragg peak is over half a perfect crystal's. Glassy ones have 0.15 to 0.4 of it, and some lie between.", "The hybrid's gaps of these glasses can miss those of real films by about 2 eV either way. Silica's is 9.9 eV against a measured 8.9 (Afanas'ev and Stesmans, 2000)."], "quench_ps": 13.8, "partly_crystallised": false, "density_g_cm3": 2.547, "optical_permittivity_zz": 2.897, "gap_ev": {"r2scan": 3.539, "hse06": 4.466, "dielectric_dependent_pbe0": 6.059, "dielectric_dependent_pbe0_with_vibrations": 5.581}, "cations": {"Al": {"anions_around": 4.0, "median_bond_angstrom": 1.838}, "Si": {"anions_around": 4.0, "median_bond_angstrom": 1.704}}, "largest_force_left_ev_angstrom": 0.02, "structure_from_learned_potential": {"lattice_angstrom": [[11.778, 0.0, 0.0], [0.0, 11.778, 0.0], [0.0, 0.0, 11.778]], "sites_fractional": [["O", 0.6775, 0.2671, 0.9377], ["N", 0.3334, 0.6532, 0.3099], ["Si", 0.6313, 0.1225, 0.9822], ["N", 0.9534, 0.6333, 0.0255], ["Si", 0.0798, 0.5847, 0.077], ["O", 0.3044, 0.382, 0.5572], ["O", 0.9493, 0.921, 0.8077], ["Al", 0.2766, 0.0478, 0.6028], ["Al", 0.7686, 0.9427, 0.1159], ["O", 0.9769, 0.5485, 0.7929], ["O", 0.7775, 0.2039, 0.6485], ["O", 0.0756, 0.9563, 0.4083], ["Si", 0.1466, 0.8158, 0.9916], ["Al", 0.1758, 0.6963, 0.2895], ["N", 0.8114, 0.2395, 0.2425], ["Al", 0.7653, 0.3846, 0.228], ["N", 0.6666, 0.4848, 0.3193], ["Si", 0.511, 0.9035, 0.2023], ["N", 0.2029, 0.763, 0.4382], ["Al", 0.278, 0.8708, 0.7395], ["N", 0.5717, 0.7155, 0.3157], ["O", 0.8632, 0.7244, 0.8455], ["N", 0.8951, 0.457, 0.1684], ["Si", 0.0457, 0.9006, 0.1438], ["O", 0.3501, 0.01, 0.732], ["N", 0.413, 0.0201, 0.2029], ["Al", 0.01, 0.9731, 0.6838], ["O", 0.2185, 0.1903, 0.604], ["N", 0.6883, 0.8781, 0.4732], ["N", 0.1634, 0.9286, 0.6274], ["O", 0.9041, 0.8268, 0.4293], ["Al", 0.7063, 0.6388, 0.2878], ["Si", 0.8946, 0.1368, 0.6086], ["O", 0.2097, 0.1449, 0.8275], ["N", 0.0861, 0.5764, 0.2279], ["O", 0.1968, 0.5623, 0.8332], ["Al", 0.3293, 0.9266, 0.1007], ["Si", 0.2564, 0.6617, 0.9086], ["O", 0.7206, 0.6568, 0.1351], ["N", 0.1069, 0.349, 0.7766], ["Si", 0.5766, 0.3291, 0.0208], ["O", 0.9463, 0.4346, 0.3781], ["Si", 0.8195, 0.9323, 0.471], ["Si", 0.3914, 0.2606, 0.3157], ["N", 0.9023, 0.2795, 0.0255], ["O", 0.8041, 0.5069, 0.9404], ["Si", 0.4037, 0.1384, 0.1114], ["O", 0.255, 0.2893, 0.3765], ["Si", 0.9984, 0.0482, 0.338], ["O", 0.3516, 0.059, 0.002], ["Si", 0.4606, 0.6991, 0.6262], ["O", 0.504, 0.9227, 0.3483], ["Si", 0.3958, 0.4721, 0.5884], ["Si", 0.9982, 0.3679, 0.0911], ["N", 0.0871, 0.45, 0.0068], ["O", 0.3838, 0.6225, 0.9338], ["N", 0.3018, 0.9878, 0.4576], ["N", 0.628, 0.8905, 0.1311], ["N", 0.5826, 0.6366, 0.6571], ["Si", 0.5779, 0.5001, 0.6752], ["Si", 0.2148, 0.2946, 0.51], ["O", 0.292, 0.3831, 0.904], ["N", 0.3201, 0.2262, 0.1899], ["O", 0.0797, 0.1585, 0.3441], ["N", 0.0065, 0.8577, 0.009], ["Si", 0.4965, 0.5741, 0.9945], ["Si", 0.7893, 0.3384, 0.6741], ["N", 0.5068, 0.4306, 0.9465], ["N", 0.8916, 0.4105, 0.6027], ["N", 0.4468, 0.4506, 0.7222], ["Si", 0.9574, 0.5342, 0.2802], ["Si", 0.9079, 0.6045, 0.8922], ["O", 0.5917, 0.6659, 0.959], ["Al", 0.8044, 0.353, 0.9297], ["Si", 0.9579, 0.3584, 0.4898], ["Si", 0.9006, 0.8438, 0.9079], ["N", 0.8841, 0.9964, 0.5875], ["O", 0.0033, 0.0198, 0.1977], ["O", 0.0918, 0.3492, 0.5158], ["N", 0.4834, 0.3745, 0.312], ["Si", 0.126, 0.2097, 0.744], ["N", 0.6485, 0.3981, 0.1225], ["N", 0.1844, 0.9001, 0.1057], ["Al", 0.3591, 0.1103, 0.8503], ["Si", 0.4157, 0.3732, 0.8438], ["O", 0.4324, 0.2383, 0.8268], ["Si", 0.332, 0.6956, 0.4467], ["Si", 0.4481, 0.6846, 0.228], ["O", 0.8522, 0.8586, 0.206], ["N", 0.181, 0.6763, 0.0335], ["O", 0.9073, 0.2254, 0.4827], ["Si", 0.1812, 0.9008, 0.4775], ["N", 0.0121, 0.1399, 0.6929], ["N", 0.2276, 0.8044, 0.8715], ["N", 0.5273, 0.1988, 0.0644], ["O", 0.0755, 0.3035, 0.1784], ["N", 0.7559, 0.088, 0.0582], ["O", 0.532, 0.4401, 0.5298], ["O", 0.7822, 0.8584, 0.9851], ["N", 0.4485, 0.1604, 0.3951], ["Si", 0.5774, 0.8187, 0.4205], ["Al", 0.8266, 0.5695, 0.0824], ["Al", 0.663, 0.766, 0.04], ["N", 0.8528, 0.0414, 0.3714], ["Si", 0.9117, 0.7804, 0.3019], ["N", 0.4859, 0.5677, 0.1447], ["O", 0.3867, 0.7771, 0.7076], ["O", 0.5718, 0.045, 0.8949], ["O", 0.0461, 0.7971, 0.2477], ["N", 0.3624, 0.6056, 0.557], ["N", 0.8666, 0.6438, 0.3071], ["O", 0.8595, 0.3411, 0.7958], ["Al", 0.9784, 0.4189, 0.7318], ["Al", 0.7896, 0.1847, 0.3822], ["N", 0.4181, 0.8049, 0.1508], ["O", 0.6762, 0.4096, 0.7005], ["Al", 0.1728, 0.2314, 0.2543], ["Si", 0.594, 0.3877, 0.411], ["Si", 0.405, 0.0319, 0.3635], ["Si", 0.1669, 0.4336, 0.8813], ["Si", 0.8314, 0.1925, 0.1134], ["Si", 0.5543, 0.4608, 0.2151], ["O", 0.4573, 0.7774, 0.4989], ["O", 0.6834, 0.2862, 0.4336]]}, "structure_after_r2scan": {"lattice_angstrom": [[11.644, 0.009, 0.124], [0.009, 11.882, 0.154], [0.124, 0.154, 11.774]], "sites_fractional": [["O", 0.6834, 0.269, 0.9393], ["N", 0.3313, 0.6502, 0.314], ["Si", 0.641, 0.124, 0.9834], ["N", 0.955, 0.633, 0.0193], ["Si", 0.0804, 0.5854, 0.0763], ["O", 0.3028, 0.3851, 0.5507], ["O", 0.9522, 0.9218, 0.8076], ["Al", 0.2758, 0.0488, 0.5999], ["Al", 0.7715, 0.9411, 0.1121], ["O", 0.9772, 0.5511, 0.7859], ["O", 0.7744, 0.2049, 0.6558], ["O", 0.0747, 0.9558, 0.4085], ["Si", 0.148, 0.815, 0.9937], ["Al", 0.1737, 0.6957, 0.2919], ["N", 0.8115, 0.24, 0.2435], ["Al", 0.7637, 0.3831, 0.2273], ["N", 0.6649, 0.4828, 0.317], ["Si", 0.5106, 0.9005, 0.201], ["N", 0.2018, 0.7654, 0.4392], ["Al", 0.2778, 0.8735, 0.7392], ["N", 0.5708, 0.7138, 0.3164], ["O", 0.8643, 0.7264, 0.8426], ["N", 0.894, 0.4598, 0.1685], ["Si", 0.0376, 0.8986, 0.1448], ["O", 0.3451, 0.0147, 0.733], ["N", 0.4122, 0.0175, 0.2006], ["Al", 0.0096, 0.9755, 0.682], ["O", 0.2218, 0.1908, 0.603], ["N", 0.685, 0.8766, 0.4754], ["N", 0.1627, 0.9302, 0.6269], ["O", 0.9003, 0.8281, 0.4295], ["Al", 0.7052, 0.6365, 0.2879], ["Si", 0.8907, 0.1373, 0.6107], ["O", 0.201, 0.1477, 0.8325], ["N", 0.0847, 0.5775, 0.227], ["O", 0.1984, 0.5649, 0.8321], ["Al", 0.327, 0.9264, 0.1019], ["Si", 0.2576, 0.6628, 0.9065], ["O", 0.7226, 0.6563, 0.1351], ["N", 0.1075, 0.3531, 0.7745], ["Si", 0.5785, 0.3278, 0.0214], ["O", 0.941, 0.4338, 0.3768], ["Si", 0.817, 0.9337, 0.4729], ["Si", 0.3938, 0.2567, 0.3128], ["N", 0.9072, 0.2821, 0.0289], ["O", 0.8054, 0.5073, 0.9382], ["Si", 0.4046, 0.1367, 0.1089], ["O", 0.2578, 0.2834, 0.3763], ["Si", 0.9982, 0.0481, 0.3374], ["O", 0.3513, 0.0603, 0.001], ["Si", 0.4583, 0.6979, 0.6274], ["O", 0.505, 0.9203, 0.3458], ["Si", 0.3921, 0.4724, 0.5898], ["Si", 0.9996, 0.3706, 0.0941], ["N", 0.0871, 0.4527, 0.0067], ["O", 0.3864, 0.6217, 0.9287], ["N", 0.3024, 0.9881, 0.4564], ["N", 0.6319, 0.8862, 0.1342], ["N", 0.5808, 0.6345, 0.6573], ["Si", 0.5763, 0.4991, 0.6758], ["Si", 0.2156, 0.2946, 0.5088], ["O", 0.2894, 0.3824, 0.907], ["N", 0.3219, 0.2245, 0.1882], ["O", 0.0782, 0.158, 0.3449], ["N", 0.0064, 0.8561, 0.0086], ["Si", 0.4975, 0.5733, 0.9934], ["Si", 0.7887, 0.3376, 0.6786], ["N", 0.5067, 0.4298, 0.9473], ["N", 0.8899, 0.4088, 0.601], ["N", 0.4435, 0.4473, 0.7222], ["Si", 0.9542, 0.5351, 0.2797], ["Si", 0.9097, 0.6061, 0.8872], ["O", 0.5949, 0.6658, 0.9595], ["Al", 0.8102, 0.3548, 0.932], ["Si", 0.955, 0.3562, 0.4882], ["Si", 0.9024, 0.8419, 0.9071], ["N", 0.8812, 0.9985, 0.5883], ["O", 0.0088, 0.0226, 0.1973], ["O", 0.0905, 0.3472, 0.5115], ["N", 0.4806, 0.374, 0.3137], ["Si", 0.1191, 0.2129, 0.7479], ["N", 0.6472, 0.3967, 0.1222], ["N", 0.1814, 0.898, 0.1056], ["Al", 0.3494, 0.1136, 0.8498], ["Si", 0.4151, 0.3717, 0.8469], ["O", 0.4302, 0.2376, 0.832], ["Si", 0.3293, 0.695, 0.4492], ["Si", 0.4469, 0.6828, 0.2293], ["O", 0.8678, 0.8625, 0.2], ["N", 0.1844, 0.6757, 0.0339], ["O", 0.903, 0.225, 0.4837], ["Si", 0.1808, 0.9013, 0.4781], ["N", 0.0096, 0.142, 0.6922], ["N", 0.2281, 0.8044, 0.8709], ["N", 0.5313, 0.1958, 0.0637], ["O", 0.0776, 0.3103, 0.1839], ["N", 0.7639, 0.0882, 0.0621], ["O", 0.5306, 0.4418, 0.5291], ["O", 0.7824, 0.8572, 0.9836], ["N", 0.4562, 0.1554, 0.3865], ["Si", 0.577, 0.8163, 0.4193], ["Al", 0.8261, 0.5689, 0.0776], ["Al", 0.6629, 0.7657, 0.04], ["N", 0.8507, 0.0419, 0.3713], ["Si", 0.9129, 0.7796, 0.3049], ["N", 0.4841, 0.5678, 0.1445], ["O", 0.3875, 0.7813, 0.7051], ["O", 0.5927, 0.0435, 0.8967], ["O", 0.0497, 0.7952, 0.253], ["N", 0.3579, 0.6065, 0.5626], ["N", 0.8648, 0.6454, 0.3105], ["O", 0.8622, 0.3422, 0.7965], ["Al", 0.9788, 0.4236, 0.7261], ["Al", 0.7869, 0.1841, 0.3837], ["N", 0.4171, 0.8043, 0.152], ["O", 0.6748, 0.4097, 0.704], ["Al", 0.1738, 0.2318, 0.2553], ["Si", 0.5911, 0.3865, 0.411], ["Si", 0.4069, 0.03, 0.3601], ["Si", 0.1659, 0.4362, 0.8801], ["Si", 0.8382, 0.1907, 0.1176], ["Si", 0.5525, 0.4601, 0.2143], ["O", 0.4559, 0.7739, 0.4975], ["O", 0.6804, 0.2854, 0.4355]]}, "run_times": ["r²SCAN and HSE06 on the channel's crystal in our DFT code (8 atoms): 227 s on 16 vCPUs (AMD EPYC).", "melt, quench and vibrations of the glass with PET-MAD, 6 runs (124 atoms): 2,562 to 3,800 s each on 4 vCPUs (AMD EPYC).", "r²SCAN relaxation of the glass in our DFT code, 6 runs (124 atoms): 82 to 322 s each on 16 vCPUs (AMD EPYC, Intel Xeon).", "levels of the glass in our DFT code, once with HSE06 and twice with dielectric-dependent PBE0, 6 runs (124 atoms): 240 to 288 s each on 16 vCPUs (AMD EPYC).", "melt and quench of the insulator on the channel with PET-MAD, 10 runs (257 atoms): 611 to 1,524 s each on 16 vCPUs (AMD EPYC, Intel Xeon).", "r²SCAN relaxation of the stack in our DFT code, 10 runs (257 atoms): 231 to 495 s each on 16 vCPUs (AMD EPYC, Intel Xeon)."]}